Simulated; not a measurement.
{"subject": "InGaZnO₄ with W on 25% of the In sites (3.1×10²¹ cm⁻³)", "series": ["Dopants on 25% of the In sites of InGaZnO₄ (3.1×10²¹ cm⁻³)", "W on In in InGaZnO₄"], "host": {"name": "InGaZnO₄", "space_group": "R3m", "conventional_vectors_ang": {"a": [-1.655, 2.867, 0.0], "b": [3.311, 0.0, 0.0], "c": [0.0, 0.0, -25.765]}, "about": "Its lattice was relaxed beforehand in our DFT code, with r²SCAN. It's a crystal with its Ga and Zn in separate layers. Real IGZO has those mixed, and in transistors is mostly amorphous.", "conduction_edge_at": "Γ", "valence_edge_at": "0.33 of the way from Γ to Z"}, "cell": {"about": "One neutral dopant in a periodic cell with the undoped lattice, so the dopants form an ordered array, all of them substitutional, with no pairs, clusters or compensating defects. It doesn't show whether so much can be dissolved, or how much of it would be active in a real sample. In particular, one neutral dopant can't form a negative DX centre by taking another's electron.", "formula": "Zn4In3Ga4O16W", "nearest_dopants_apart_ang": 6.6, "vectors_ang": [[-3.311, 5.734, 0.0], [6.621, 0.0, 0.0], [0.0, -3.823, -8.588]]}, "structure": {"method": "r²SCAN in VASP 6.6.1 (our patched build), on a k-mesh of 4×4×4, shifted off Γ, with our own optimiser. PBEsol first relaxed 7 starts with no symmetry in a cell of 63 atoms: the dopant on its site, with its neighbours moved out or in, with a bond broken in either of two ways, and shaken. r²SCAN then relaxed the lowest few there, each with the symmetry that it nearly had, and the best once more with no symmetry and a bond stretched. That search was repeated in a cell of 28 atoms, where free electrons cost more, and its best form, if new, was tried too. The lowest, and up to five others that might be lower at this concentration, were then relaxed in this cell. A form with less symmetry is taken only if it's lower by about 0.03 eV. In r²SCAN, a dopant whose valence differs from the replaced atom's began with a moment, and unless one is given lost it, or was lower without it. A hybrid's own relaxation, which wasn't run, might trap a carrier that this leaves free. On a k-mesh of 6×6×6, shifted off Γ, the best form's forces were large, so it was relaxed again there.", "known_error": "The search can miss a lower form for a dopant with two or more spare electrons. ", "site": "In site, beside 6 O", "point_group": "3m", "keeps_the_site's_symmetry": true, "dopant's_move_ang": 0.02, "bonds_ang": ["O 2.119", "O 2.119", "O 2.119", "O 2.122", "O 2.122", "O 2.122"], "moment_bohr_magnetons": 2.79, "the_replaced_atom's_bonds_ang": ["O 2.185", "O 2.185", "O 2.185", "O 2.191", "O 2.191", "O 2.191"], "atoms_near_the_dopant_ang": ["W 0.000 0.000 0.000", "O 0.000 -1.861 1.014", "O 1.611 0.930 1.014", "O -1.611 0.930 1.014", "O 1.593 -0.920 -1.058", "O -1.593 -0.920 -1.058", "O 0.000 1.839 -1.058", "O 0.000 0.000 -3.122"]}, "lattice_strain": {"method": "r²SCAN in VASP 6.6.1 (our patched build): the doped cell's stress, less the undoped cell's and corrected for the plane waves' cutoff and the forces left on its atoms, over the host's stiffness. This is the strain that would free the cell, to first order, averaged over the dopant's orientations. It includes the free carriers' own effect. The bands below are at the undoped lattice, and the gap's further change is the undoped host's under this strain, in r²SCAN.", "known_error": "Against measured lattices, for 17 dopants in Si, Ge, diamond, GaAs, GaSb and two oxides, the median error in the strain over the dopants' density was 0.25 Å³, or 9%, with every sign right, which passed our check. In those oxides, Nb's in SrTiO₃ was 1% too large, and Sn's in In₂O₃ 37% too small. It has no layered host. ", "mean_linear_strain_percent": -0.044, "by_axis_percent": {"across c": 0.177, "along c": -0.486}, "linear_strain_over_the_dopants'_density_ang3": -0.14, "gap's_further_change_eV": 0.016}, "bands": {"method": "Each method is a self-consistent run in VASP 6.6.1 (our patched build) on the structure above, with a Gaussian smearing of 0.08 eV and no spin–orbit coupling. Our own script unfolds its orbitals by projecting them on the host's Bloch states. A doped cell's band edge is where most of the weight of the host's edge state has gone, so the dopant's own states may lie in the gap beyond it. Where the dopant splits degenerate states, an edge or valley is the mean of those that fold onto one k-point of the cell. Changes are from the same cell with no dopant, and an edge's own shift is against the mean potential at the cores of the host's atoms beyond the dopant's neighbours. A share on an atom is that of the weight within all the atoms' spheres. Carriers count as free where over half of their orbital (or 35%, if that gives a whole number of them) lies on the host's few states nearest the edge, or nearly all on its nearest dozen, and the edge itself holds some. Two filled orbitals that share one such state evenly count as one. The plane waves reach 430 eV, with the PAW files Ga_d_GW, In_d_GW, O_GW, W_sv and Zn_GW. The undoped host's Fermi surface for that many carriers comes from fine k-meshes of its primitive cell, in the same method, at 0 K, and gives the rigid bands' values. The unfolded band's shift and slope at 1 or 2 pairs of k-points then give the values with the dopant, and those with the same carriers in a uniform background in its place. Those points lie away from the array's Bragg planes, on HSE06's surface for the nearest of 0.5, 1, 2 or 3 carriers in the cell. An ordered array also slows an orbital just by mixing in the host's states that it folds nearby, as a random alloy wouldn't. So the slope is divided by that which the same mixture of up to 14 of the nearest would have in the rigid bands. The Fermi level and the edges keep the array's repulsion between those states, except among nearly level ones, whose mean is taken. The optical mass is ne²/ε₀ωp², with ωp unscreened, so a measured plasma edge lies lower by about √ε∞. It has no enhancement by phonons. None of these functionals has the carriers' dynamical screening, which narrows a real doped crystal's gap, and only the hybrid has part of their exchange. The absorption edge is the lowest vertical transition that the carriers don't block, whether or not it's allowed, with no excitons or band tails. The band that holds no carriers is taken to shift as its edge does. The array folds host states near the conduction edge onto each other, and the dopant's self-consistent potential mixes them. The scattering potential is the root-mean-square matrix element between those that first become nearly level, about 2.69 eV from the edge and 1.12 Å⁻¹ apart, times the cell's volume. Where a second band is nearly level at the same wavevector, the mean includes the element with it too, which may be zero by symmetry. In the Born approximation the rate of scattering between them goes as its square. It isn't a mobility, and says nothing of scattering between other states. It's left out where the dopant mixes them strongly with further levels. Levels are from the doped cell's valence edge, and their ranges are over the k-points that were run. The dopant's own are the states with over a quarter of their weight on it, within the energies that were looked at.", "known_error": "The masses missed our check against measured plasma energies: for 10 pairs of host and dopant, HSE06's median error was 32%, and the meta-GGAs' 19 to 34%. In HSE06, Mo in In₂O₃ got no mass, and counts as a miss. P in Ge was within 1%, Sn in In₂O₃ about 10% too light, C in GaAs 45% too heavy, and Nb in SrTiO₃ 65% too light. Two labs' masses for Al in ZnO themselves differ by a factor of 1.8. The rise of the absorption edge, or of the Fermi level over the valence edge, missed our check: for 10 donors in oxides and GaN, HSE06's was always above the measured one, by a median of 0.24 eV, or 82%, and the meta-GGAs' by 0.23 to 0.29 eV. It had the right order in 39 of the 41 pairs of one lab's samples that differ by over 0.05 eV. The gap's narrowing by carriers missed our check: for Si in β-Ga₂O₃ and Zn in GaAs, HSE06 gave only about 12% of that inferred from measurements, and the meta-GGAs about 5%. Which of a dopant's carriers are bound, and its own levels, weren't checked against measurements, and one dopant in a cell can't be a mixture of charge states. Mo on 6.25% of In₂O₃'s In sites has no free electrons here in HSE06, though measured Mo-doped films have 2 to 5×10²⁰ cm⁻³. In our tests on F in ZnO and Al in Si, a cutoff of 620 eV with finer grids moved the meta-GGAs' change of gap, Fermi level and mass by at most 1%. For Al in 54 atoms of Si, a finer k-mesh moved HSE06's by 3%, 1% and under 1%. The array's shape matters. For 147 dopants in two shapes of cell, scaled to one concentration, r²SCAN's change of gap differed by a median of 0.012 eV (28% of it), and for one in ten by over 0.04 eV, or more than its own size. Between two shapes of cell, for 120 donors and acceptors in r²SCAN, the dopant's effect on the Fermi level differed by a median of 0.006 eV (2% of its depth), and for one in ten by over 0.04 eV (9%). Its effect on the mass differed by under 4% of the mass for nine in ten. ", "HSE06, a screened hybrid": {"k_mesh": "3×3×3, through Γ", "spin": "It was started with a moment, and the array's moments are all parallel. An edge's level is the two spins' mean.", "outcome": "States that aren't host-like lie at the Fermi level and pin it, so each dopant gives about 0.02 free electrons to the host's conduction band, or 6.1×10¹⁹ cm⁻³. That is our estimate of what the band holds once it has one Fermi level with those states, whose own levels are held fixed. The run's coarse k-mesh counts 0.07. It's more sensitive still to the dopant's bonds, which are r²SCAN's in every method. ", "moment_bohr_magnetons": {"cell": 2.93, "in_the_dopant's_sphere": 2.27, "in_its_neighbours'": 0.01}, "undoped_gap_eV": 2.996, "gap_change_eV": 0.298, "conduction_edge": {"shift_eV": 0.269, "weight_kept_percent": 65, "on_the_dopant_percent": 16.0, "split_in_the_majority_spin_between": [{"shift_eV": -0.321, "weight_percent": 33}, {"shift_eV": 0.326, "weight_percent": 65}], "minority_spin_over_majority_eV": -0.113}, "valence_edge": {"shift_eV": -0.029, "weight_kept_percent": 98, "on_the_dopant_percent": 0.2, "minority_spin_over_majority_eV": 0.009}, "free_electrons": {"with_the_dopant": {"fermi_level_above_the_valence_edge_eV": 3.492}, "undoped_with_rigid_bands": {"fermi_level_above_the_conduction_edge_eV": 0.218, "absorption_edge's_rise_eV": 0.218, "optical_mass_in_electron_masses": 0.274, "optical_mass_by_axis": {"across c": 0.274, "along c": 0.274}, "unscreened_plasma_energy_eV": 0.556, "states_at_the_fermi_level_per_eV_cm3": 4.5e+20}}, "conduction_band_at_the_level_that_one_electron_for_each_dopant_would_reach": {"slope_over_the_undoped_band's": 0.97, "at_each_pair_of_k_points": [0.97, 0.97], "with_only_the_seven_nearest_put_down_to_the_array": 0.97, "with_the_array's_own_slowing": 0.94, "weight_kept_percent": 94, "on_the_dopant_percent": 2.7, "mostly_in_its_shell": "d", "on_the_replaced_atom_when_undoped_percent": 5.7}, "scattering_potential_for_electrons_eV_ang3": 20.0, "impurity_bands_in_the_gap": [{"spin": "majority", "mean_eV": 3.07, "range_eV": [2.7, 3.27], "filled_percent": 100, "on_the_dopant_percent": 78, "on_its_neighbours_percent": 9, "can_hold_electrons": 2}], "dopant's_own_levels": [{"shell": "d", "lies": "in the gap", "spin": "majority", "mean_eV": 3.16, "range_eV": [2.7, 3.35], "filled_percent": 98, "on_the_dopant_percent": 78}], "energies_looked_at_eV": [-1.2, 6.8], "notes": ["The sampled k-points lie too far beyond this Fermi surface to give a mass with the dopant."]}, "r²SCAN, a meta-GGA": {"k_mesh": "6×6×6, shifted off Γ", "spin": "It was started with a moment, and the array's moments are all parallel. An edge's level is the two spins' mean.", "outcome": "States that aren't host-like lie at the Fermi level and pin it, so each dopant gives about 0.21 free electrons to the host's conduction band, or 6.4×10²⁰ cm⁻³. That is our estimate of what the band holds once it has one Fermi level with those states, whose own levels are held fixed. The run's coarse k-mesh counts 0.23. It's more sensitive still to the dopant's bonds, which are r²SCAN's in every method. ", "moment_bohr_magnetons": {"cell": 2.79, "in_the_dopant's_sphere": 2.12, "in_its_neighbours'": 0.04}, "undoped_gap_eV": 1.748, "gap_change_eV": 0.125, "conduction_edge": {"shift_eV": 0.111, "weight_kept_percent": 82, "on_the_dopant_percent": 9.7, "split_in_the_majority_spin_between": [{"shift_eV": 0.017, "weight_percent": 82}, {"shift_eV": 0.629, "weight_percent": 15}], "minority_spin_over_majority_eV": 0.189}, "valence_edge": {"shift_eV": -0.013, "weight_kept_percent": 98, "on_the_dopant_percent": 0.2, "minority_spin_over_majority_eV": 0.007}, "free_electrons": {"with_the_dopant": {"fermi_level_above_the_conduction_edge_eV": 0.91, "fermi_level_above_the_valence_edge_eV": 2.783, "absorption_edge's_rise_eV": 1.033}, "undoped_with_rigid_bands": {"fermi_level_above_the_conduction_edge_eV": 0.913, "absorption_edge's_rise_eV": 0.915, "optical_mass_in_electron_masses": 0.374, "optical_mass_by_axis": {"across c": 0.373, "along c": 0.376}, "unscreened_plasma_energy_eV": 1.54, "states_at_the_fermi_level_per_eV_cm3": 1.3e+21}}, "conduction_band_at_the_level_that_0.5_electrons_for_each_dopant_would_reach": {"slope_over_the_undoped_band's": 0.95, "with_only_the_seven_nearest_put_down_to_the_array": 0.95, "with_the_array's_own_slowing": 0.93, "weight_kept_percent": 92, "on_the_dopant_percent": 4.3, "mostly_in_its_shell": "d", "on_the_replaced_atom_when_undoped_percent": 6.2}, "scattering_potential_for_electrons_eV_ang3": 24.0, "dopant's_own_levels": [{"shell": "d", "lies": "in the conduction band", "spin": "majority", "mean_eV": 2.55, "range_eV": [2.04, 2.84], "filled_percent": 93, "on_the_dopant_percent": 75}, {"shell": "d", "lies": "in the conduction band", "spin": "minority", "mean_eV": 5.11, "range_eV": [4.42, 5.72], "filled_percent": 0, "on_the_dopant_percent": 56}], "energies_looked_at_eV": [-1.1, 5.4], "notes": ["The sampled k-points lie too far beyond this Fermi surface to give a mass with the dopant."]}, "TASK, a meta-GGA made for band gaps": {"k_mesh": "6×6×6, shifted off Γ", "spin": "It was started with a moment, and the array's moments are all parallel. An edge's level is the two spins' mean.", "outcome": "States that aren't host-like lie at the Fermi level and pin it, so each dopant gives about 0.05 free electrons to the host's conduction band, or 1.5×10²⁰ cm⁻³. That is our estimate of what the band holds once it has one Fermi level with those states, whose own levels are held fixed. The run's coarse k-mesh counts 0.02. It's more sensitive still to the dopant's bonds, which are r²SCAN's in every method. ", "moment_bohr_magnetons": {"cell": 2.98, "in_the_dopant's_sphere": 2.38, "in_its_neighbours'": -0.07}, "undoped_gap_eV": 2.669, "gap_change_eV": 0.317, "conduction_edge": {"shift_eV": 0.285, "weight_kept_percent": 60, "on_the_dopant_percent": 18.0, "split_in_the_majority_spin_between": [{"shift_eV": -0.217, "weight_percent": 37}, {"shift_eV": 0.297, "weight_percent": 60}], "minority_spin_over_majority_eV": -0.025}, "valence_edge": {"shift_eV": -0.032, "weight_kept_percent": 98, "on_the_dopant_percent": 0.1, "minority_spin_over_majority_eV": 0.005}, "free_electrons": {"with_the_dopant": {"fermi_level_above_the_valence_edge_eV": 3.312}, "undoped_with_rigid_bands": {"fermi_level_above_the_conduction_edge_eV": 0.358, "absorption_edge's_rise_eV": 0.358, "optical_mass_in_electron_masses": 0.317, "optical_mass_by_axis": {"across c": 0.317, "along c": 0.317}, "unscreened_plasma_energy_eV": 0.817, "states_at_the_fermi_level_per_eV_cm3": 7e+20}}, "conduction_band_at_the_level_that_one_electron_for_each_dopant_would_reach": {"slope_over_the_undoped_band's": 0.97, "at_each_pair_of_k_points": [0.97, 0.97], "with_only_the_seven_nearest_put_down_to_the_array": 0.97, "with_the_array's_own_slowing": 0.94, "weight_kept_percent": 94, "on_the_dopant_percent": 2.5, "mostly_in_its_shell": "d", "on_the_replaced_atom_when_undoped_percent": 5.8}, "scattering_potential_for_electrons_eV_ang3": 17.0, "impurity_bands_in_the_gap": [{"spin": "majority", "mean_eV": 2.84, "range_eV": [2.48, 3.03], "filled_percent": 100, "on_the_dopant_percent": 78, "on_its_neighbours_percent": 9, "can_hold_electrons": 2}], "dopant's_own_levels": [{"shell": "d", "lies": "in the gap", "spin": "majority", "mean_eV": 2.92, "range_eV": [2.5, 3.19], "filled_percent": 99, "on_the_dopant_percent": 79}], "energies_looked_at_eV": [-1.2, 6.5], "notes": ["The sampled k-points lie too far beyond this Fermi surface to give a mass with the dopant."]}, "LAK, a meta-GGA made for gaps and bonding": {"k_mesh": "6×6×6, shifted off Γ", "spin": "It was started with a moment, and the array's moments are all parallel. An edge's level is the two spins' mean.", "outcome": "States that aren't host-like lie at the Fermi level and pin it, so each dopant gives about 0.13 free electrons to the host's conduction band, or 4.0×10²⁰ cm⁻³. That is our estimate of what the band holds once it has one Fermi level with those states, whose own levels are held fixed. The run's coarse k-mesh counts 0.14. It's more sensitive still to the dopant's bonds, which are r²SCAN's in every method. ", "moment_bohr_magnetons": {"cell": 2.85, "in_the_dopant's_sphere": 2.2, "in_its_neighbours'": 0.06}, "undoped_gap_eV": 1.981, "gap_change_eV": 0.119, "conduction_edge": {"shift_eV": 0.101, "weight_kept_percent": 71, "on_the_dopant_percent": 15.0, "split_in_the_majority_spin_between": [{"shift_eV": -0.02, "weight_percent": 71}, {"shift_eV": 0.506, "weight_percent": 26}], "minority_spin_over_majority_eV": 0.242}, "valence_edge": {"shift_eV": -0.018, "weight_kept_percent": 98, "on_the_dopant_percent": 0.1, "minority_spin_over_majority_eV": 0.006}, "free_electrons": {"with_the_dopant": {"fermi_level_above_the_conduction_edge_eV": 0.691, "fermi_level_above_the_valence_edge_eV": 2.792, "absorption_edge's_rise_eV": 0.809}, "undoped_with_rigid_bands": {"fermi_level_above_the_conduction_edge_eV": 0.68, "absorption_edge's_rise_eV": 0.682, "optical_mass_in_electron_masses": 0.344, "optical_mass_by_axis": {"across c": 0.343, "along c": 0.345}, "unscreened_plasma_energy_eV": 1.26, "states_at_the_fermi_level_per_eV_cm3": 1e+21}}, "conduction_band_at_the_level_that_0.5_electrons_for_each_dopant_would_reach": {"slope_over_the_undoped_band's": 0.96, "with_only_the_seven_nearest_put_down_to_the_array": 0.96, "with_the_array's_own_slowing": 0.93, "weight_kept_percent": 94, "on_the_dopant_percent": 3.4, "mostly_in_its_shell": "d", "on_the_replaced_atom_when_undoped_percent": 6.1}, "scattering_potential_for_electrons_eV_ang3": 17.0, "dopant's_own_levels": [{"shell": "d", "lies": "in the conduction band", "spin": "majority", "mean_eV": 2.58, "range_eV": [2.01, 2.83], "filled_percent": 95, "on_the_dopant_percent": 77}], "energies_looked_at_eV": [-1.2, 5.6], "notes": ["The sampled k-points lie too far beyond this Fermi surface to give a mass with the dopant."]}}, "run_times": ["PBEsol relaxation of a doped cell in VASP, 14 runs (28 to 63 atoms): 123 to 1,116 s each on 8 vCPUs (AMD EPYC).", "r²SCAN relaxation of a doped cell in VASP, 13 runs (28 to 63 atoms): 1,238 to 6,564 s each on 32 vCPUs (AMD EPYC, Intel Xeon).", "r²SCAN relaxation of a doped cell in VASP, 4 runs (28 atoms): 1,122 to 1,448 s each on 16 vCPUs (AMD EPYC, Intel Xeon).", "r²SCAN relaxation of a doped cell in VASP (28 atoms): 633 s on 8 vCPUs (Intel Xeon).", "r²SCAN stress of the doped cell in VASP, 2 runs (28 atoms): 1,201 to 1,205 s each on 16 vCPUs (AMD EPYC).", "r²SCAN stress of the undoped cell in VASP (28 atoms): 1,023 s on 16 vCPUs (AMD EPYC).", "r²SCAN bands of the doped cell in VASP (28 atoms): 1,132 s on 16 vCPUs (AMD EPYC).", "r²SCAN bands of the undoped cell in VASP (28 atoms): 723 s on 16 vCPUs (AMD EPYC).", "TASK bands of the doped cell in VASP (28 atoms): 1,261 s on 16 vCPUs (AMD EPYC).", "TASK bands of the undoped cell in VASP (28 atoms): 800 s on 16 vCPUs (Intel Xeon).", "LAK bands of the doped cell in VASP (28 atoms): 1,006 s on 16 vCPUs (AMD EPYC).", "LAK bands of the undoped cell in VASP (28 atoms): 566 s on 16 vCPUs (AMD EPYC).", "HSE06 bands of the doped cell in VASP (28 atoms): 6,267 s on 32 vCPUs (AMD EPYC).", "HSE06 bands of the undoped cell in VASP (28 atoms): 2,366 s on 32 vCPUs (AMD EPYC)."]}